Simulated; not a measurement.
{"formula": "Cs2Y2PaSe6", "space_group": "C2/m", "property": "orbital make-up of the electronic states", "method": {"name": "r²SCAN+rVV10, with Löwdin's projections of the states", "program": "our DFT code", "known_error": "In our tests on 61 crystals, our DFT code and VASP agreed within 0.05 eV on a centre and 1 point on a share nine times in ten, but another choice of orbitals often changes a share by 10 to 60% of itself, and typically moves a centre by 0.1 eV, or by 0.3 for an early metal's d and 0.7 for a metal's p."}, "notes": ["Our DFT code projects the states on free atoms' orbitals, made orthogonal by Löwdin's method, and our own script averages over energy, so counts and shares are approximate.", "A shell's centre is the mean energy of the middle 80% of its filled states, over all its element's atoms, and its marks are the means around their 10% and 90% points. Its count includes its share of the bonds, so a formally empty shell has one too.", "Energies are from the valence-band top, and states are counted down to −12 eV, or −17 for Cs 5p, Y 4d, Pa 6d and Se 4p. A shell may have gaps between its marks, so its centre is a mean and needn't be a level. Weight in a distant band can pull a mark far out, and the centre too.", "In reality the 5f states of Pa are much changed by spin–orbit coupling and by correlation, which are left out, so their figures are only a rough guide.", "The shares of the highest filled and the lowest empty state are means over any states that are degenerate with them. Those within 0.3 eV can differ, since a flatter band nearby can outweigh that state.", "The rest of the states lies in shells that aren't named, such as most elements' outer s, or in no orbital, as between the atoms. Most metals' empty p shells aren't projected on, so their neighbours' counts and shares take in part of that weight.", "The empty d shell of Cs isn't projected on, so the other atoms' shares take in part of that weight.", "The d shells of Y and Pa are wide enough to take in part of the neighbours' states, so their weight in the filled states can be too high.", "These states are calculated without spin–orbit coupling, which would split Cs 5p and Se 4p.", "The remaining notes are on the crystal's structure and ground state.", "Few compounds of Pa have been made, so a missing competing phase is likelier than usual.", "A partly filled 5f shell has several states in r²SCAN, and a calculation can end in one that is up to 0.1 eV per atom above the lowest, with another gap and another ranking of the magnetic orders.", "r²SCAN puts the filled 5f levels of protactinium too high and the empty ones too low, so the real gap may be much wider than r²SCAN's.", "With spin–orbit coupling a gap in r²SCAN+rVV10 is usually too narrow, so it needn't be nearer the real one than the gap without.", "r²SCAN+rVV10 can choose the wrong magnetic order, or give one to a crystal that really has none."], "caution": "The crystal's structure or ground state is in some doubt; see the notes after the results.", "structure": {"cell": {"a": 7.223, "b": 12.523, "c": 8.823, "beta": 106}, "sites": [["Cs", "4g", 0, 0.1676, 0], ["Y", "4h", 0, 0.3334, 0.5], ["Pa", "2c", 0, 0, 0.5], ["Se", "4i", 0.2709, 0, 0.3152], ["Se", "8j", 0.2285, 0.166, 0.6848]], "relaxed_in": "r²SCAN+rVV10", "starting_structure": "a calculated one from the Alexandria database"}, "values": {"filled_shells": {"Cs 5p": {"electrons_per_atom": 6.0, "centre_eV": -9.62, "lower_mark_eV": -10.0, "upper_mark_eV": -9.4}, "Y 4d": {"electrons_per_atom": 1.7, "centre_eV": null, "lower_mark_eV": null, "upper_mark_eV": -2.6}, "Pa 6d": {"electrons_per_atom": 2.4, "centre_eV": null, "lower_mark_eV": null, "upper_mark_eV": -2.9}, "Pa 5f": {"electrons_per_atom": 1.8, "centre_eV": -1.04, "lower_mark_eV": -2.9, "upper_mark_eV": 0.0}, "Se 4p": {"electrons_per_atom": 4.7, "centre_eV": -3.06, "lower_mark_eV": -4.2, "upper_mark_eV": -2.1}}, "shares_within_0.3_eV_of_the_valence_band_top_percent": {"Pa 5f": 97, "Y 4d": 1, "Se 4p": 1, "the rest": 1}, "shares_within_0.3_eV_of_the_conduction_band_bottom_percent": {"Pa 5f": 47, "Y 4d": 30, "Pa 6d": 8, "Se 4p": 7, "the rest": 8}, "shares_of_the_highest_filled_state_percent": {"Pa 5f": 100}, "shares_of_the_lowest_empty_state_percent": {"Y 4d": 47, "Pa 6d": 25, "Se 4p": 11, "the rest": 17}, "other_spins_edge_below_the_valence_band_top_eV": 1.74, "other_spins_edge_above_the_conduction_band_bottom_eV": 0.1, "top_and_bottom_have_opposite_spins": false}, "ground_state": {"method": "r²SCAN+rVV10", "program": "our DFT code", "energy_above_hull_meV_per_atom": 0, "magnetic_order": "ferromagnetic", "kind_of_order_is_decided_in_this_method": false}, "notes_on_the_results": {"notes": ["Part of Y 4d lies far down, among the s bands, which pull its lower mark down to −11.8 eV, and can pull its centre too, which comes out at −4.03 eV, so neither is given as a value.", "Part of Pa 6d lies far down, among the s bands, which pull its lower mark down to −13.3 eV, and can pull its centre too, which comes out at −4.88 eV, so neither is given as a value.", "The highest energy at which Cs 5p holds most of the states is −9.38 eV, and the next band begins 4.60 eV above that.", "The remaining notes are on the crystal's structure and ground state.", "The ground state's moments on protactinium are the spins alone, without the orbital moments that spin–orbit coupling brings. The real moments on protactinium, and their order, may be quite different, or they may vanish.", "The magnetic order is undecided, since the lowest states are too close to rank with confidence. The spins lie 7.2 Å or more apart and hardly couple, so they would be paramagnetic at all but the lowest temperatures."]}, "run_times": {"this_property": ["Our DFT code, r²SCAN+rVV10 single point with density of states (11 atoms, 100 k-points, 567-point k-mesh for the density of states, spin-polarised): 2.4 min on 16 vCPUs (Intel Xeon)."]}}